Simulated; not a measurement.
{"formula": "La3Zn3Si2", "space_group": "Cmcm", "property": "orbital make-up of the electronic states", "method": {"name": "r²SCAN, with Löwdin's projections of the states", "program": "our DFT code", "known_error": "In our tests on 61 crystals, our DFT code and VASP agreed within 0.05 eV on a centre and 1 point on a share nine times in ten, but another choice of orbitals often changes a share by 10 to 60% of itself, and typically moves a centre by 0.1 eV, or by 0.3 for an early metal's d and 0.7 for a metal's p."}, "notes": ["Our DFT code projects the states on free atoms' orbitals, made orthogonal by Löwdin's method, and our own script averages over energy, so counts and shares are approximate.", "A shell's centre is the mean energy of the middle 80% of its filled states, over all its element's atoms, and its marks are the means around their 10% and 90% points. Its count includes its share of the bonds, so a formally empty shell has one too.", "In our tests against measurement (in arXiv:1505.05245 and arXiv:2007.11150), r²SCAN put the d states of Zn and Cd 1.6 to 3.2 eV too high.", "Energies are from the Fermi level, and states are counted down to −12 eV, or −17 for La 5d, Zn 3d and Si 3p. A shell may have gaps between its marks, so its centre is a mean and needn't be a level. Weight in a distant band can pull a mark far out, and the centre too.", "Densities of states are of both spins, and are converged to about 5%, except beside narrow peaks and in dips. Those at the Fermi level are averaged over about 0.1 eV, so beside a steep edge they take in its tail.", "The rest of the states lies in shells that aren't named, such as most elements' outer s, or in no orbital, as between the atoms. Most metals' empty p shells aren't projected on, so their neighbours' counts and shares take in part of that weight.", "The d shell of La is wide enough to take in part of the neighbours' states, so its weight in the filled states and at the Fermi level can be too high.", "The f shell of La is empty in the free atom, so its count is mixed in from other states, and its weight in the filled states and at the Fermi level depends much on the projection."], "values": {"filled_shells": {"La 5d": {"electrons_per_atom": 2.4, "centre_eV": -1.77, "lower_mark_eV": -6.2, "upper_mark_eV": -0.2}, "La 4f": {"electrons_per_atom": 0.1, "centre_eV": -1.47, "lower_mark_eV": -5.0, "upper_mark_eV": -0.2}, "Zn 3d": {"electrons_per_atom": 9.9, "centre_eV": -7.27, "lower_mark_eV": -7.8, "upper_mark_eV": -6.9}, "Si 3p": {"electrons_per_atom": 3.4, "centre_eV": -2.2, "lower_mark_eV": -5.2, "upper_mark_eV": -0.8}}, "states_at_the_fermi_level_per_eV_per_atom": 0.52, "mean_states_per_eV_per_atom_in_ranges_from_the_fermi_level": {"−1.5 to 0 eV": 0.69, "−0.3 to 0 eV": 0.71, "0 to 0.3 eV": 0.63, "0 to 1.5 eV": 0.57}, "shares_at_the_fermi_level_percent": {"La 5d": 69, "Si 3p": 7, "La 4f": 4, "Zn 3d": 1, "the rest": 20}, "states_at_the_fermi_level_per_eV_per_atom_of_its_element": {"La 5d": 0.96, "La 4f": 0.061, "Zn 3d": 0.011, "Si 3p": 0.14}}, "structure": {"cell": {"a": 4.199, "b": 11.594, "c": 15.804}, "sites": [["La", "4c", 0, 0.0522, 0.25], ["La", "8f", 0, 0.349, 0.0916], ["Zn", "4c", 0, 0.772, 0.25], ["Zn", "8f", 0, 0.0749, 0.0528], ["Si", "8f", 0, 0.3552, 0.6164]], "relaxed_in": "r²SCAN", "starting_structure": "a calculated one from the Alexandria database"}, "ground_state": {"method": "r²SCAN", "program": "our DFT code", "energy_above_hull_meV_per_atom": 41, "magnetic_order": "none"}, "notes_on_the_results": {"notes": ["Within 1.5 eV of the Fermi level the density of states, per eV and atom and averaged over about 0.1 eV, is highest (0.93) at −1.25 eV. It stays above half of that from −2.28 to −0.83 eV, which reaches beyond those 1.5 eV. Within 1.5 eV of the Fermi level it is lowest (0.40) at +1.10 eV."]}, "run_times": {"this_property": ["Our DFT code, r²SCAN single point with density of states (16 atoms, 243 k-points, 1,445-point k-mesh for the density of states): 81 s on 16 vCPUs (AMD EPYC)."]}}